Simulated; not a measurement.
{"material": "Pm-3n W(110) on P4/mmm NbIr(101)", "family": "joints between two conductors", "design": {"substrate": "NbIr", "film": "W Pm-3n", "fit": 1}, "method": "One abrupt interface between two stoichiometric slabs in vacuum, at 0 K, with the film strained to the substrate. Indices are on the axes of each space group's standard setting. Each crystal was relaxed beforehand in r²SCAN+rVV10 in VASP. The learned potential PET-MAD ranked its faces and endings, and with D3 chose the arrangement, and but for magnetic metals and some other magnets set the film's thinning and inner displacements and each slab's far face, which DFT holds as they are. r²SCAN+rVV10 in our DFT code (PAW, 480 eV, dipole correction) relaxed up to 6 Å on each side of the interface, and the same atoms of each slab alone, for up to three pairs of endings. The values are those of the pair with the highest work of separation less the cost of its two cuts, which is the potential's less what the bare slabs gain in DFT.", "check_against_measurements": {"summary": "The works were compared with published values for 30 pairs. The 6 pairs of solid elements, whose values rest on estimated surface energies, were 0.27 J/m² off (root mean square), but the 24 of a metal on a carbide, nitride or boride, mostly measured as liquid drops and then raised by 28% (the median by which the solid metals' calculated surface energies exceed their liquids' measured surface tensions), were 1.3 J/m² too high on average, and their differences hardly beat predicting none (1.15 against 1.26 J/m²). The work functions of 41 faces, nearly all of elements, were 0.31 eV off, and 0.11 eV too low on average. Works between other compounds, and the distance, are unchecked. About a fifth of the library was added after this comparison: most of its magnets, ordered alloys and semimetals, every crystal of over 24 atoms, and those with Pr, Nd or a noble gas.", "properties": {"work of separation": {"bar": "missed, with an error in a change of 1.18 J/m², against a bar of 0.45 and 1.44 for predicting no change", "least_change_taken_as_resolved": "1.45 J/m²"}, "contact potential": {"bar": "missed, with an error in a change of 0.41 eV, against a bar of 0.30 and 0.82 for predicting no change", "least_change_taken_as_resolved": "0.45 eV"}}}, "warnings": ["Nothing tests how far the two crystals would react in time, or whether this interface could be grown. Other faces, endings or oxygen contents can give very different values."], "substrate": {"formula": "NbIr", "space_group": "P4/mmm", "lattice_lengths_A": [2.853, 2.853, 3.857], "face": "(101)", "cells_in_the_ending": 1, "outer_planes_before_relaxing": "NbIr, NbIr at 2.3 Å", "on_the_relaxed_bare_face": "each element's outermost atom lies at a depth of 0.0 Å for Nb and 0.3 Å for Ir", "bare_work_function_eV": 4.31}, "film": {"formula": "W", "space_group": "Pm-3n", "lattice_lengths_A": [5.037, 5.037, 5.037], "face": "(110)", "cells_in_the_ending": 1, "outer_planes_before_relaxing": "W₂, W₂ at 0.9 Å, W₂ at 1.8 Å, W₂ at 2.7 Å", "note": "The lattice lengths are the unstrained crystal's, and the bare levels the strained film's.", "bare_work_function_eV": 4.85}, "fit": "2 cells of W(110) on 5 of NbIr(101), with [001] along [10-1], in 68.4 Å² and 124 atoms; the film is strained by +0.1% and −4.8% in the plane and +1.8% along its normal", "values": {"work_of_separation_J_per_m2": 4.99, "shortest_distance_across_A": 2.58, "contact_potential_eV": 0.54}, "standard_errors": {}, "definitions": {"work_of_separation_J_per_m2": "The energy to part the interface into two relaxed slabs, with the film still strained.", "shortest_distance_across_A": "The shortest distance between an atom of the substrate and one of the film.", "contact_potential_eV": "The film's work function less the substrate's, on the bare faces that join."}, "search": ["the learned potential PET-MAD, with D3's dispersion, relaxed 32 placings of 2 pairs of endings, and has a work of separation of 5.29 J/m² for this one", "NbIr ends, before relaxing and in one cell of its face, in NbIr, NbIr at 2.3 Å", "W ends, before relaxing and in one cell of its face, in W₂, W₂ at 0.9 Å, W₂ at 1.8 Å, W₂ at 2.7 Å", "NbIr's (101) is (111) on the fcc-like axes that are often used for it"], "other_endings": ["in the same DFT with W ending in W, W₂ at 0.9 Å, W₂ at 1.8 Å, W₂ at 2.7 Å (the cut goes through a plane of W₂, and leaves it partly filled, with W), which ranks 0.55 J/m² behind: contact potential −0.17 eV and work of separation 4.64 J/m², with a bare work function of 4.13 eV for W and W–Ir nearest across (its joined cell's furthest atom, of Nb, moved 1.63 Å; less sure, for a rearranged joined cell)"], "bonding": "shortest distance across 2.58 Å (W–Ir, the film's atom first); contacts within 1.17 times their covalent radii and 0.7 Å of both atoms' shortest: W–Ir 21.9 per nm² at 2.58–3.28 Å, W–Nb 20.5 per nm² at 2.67–3.45 Å", "structure": {"cell_A": [[0.0, 4.797, 0.0], [-14.264, 0.0, 0.0], [0.0, 0.0, 40.32]], "symbols": "Nb Ir Nb Ir Nb Ir Nb Ir Nb Ir Nb Ir Nb Ir Nb Ir Nb Ir Nb Ir Nb Ir Nb Ir Nb Ir Nb Ir Nb Ir Nb Ir Nb Ir Nb Ir Nb Ir Nb Ir Nb Ir Nb Ir Nb Ir Nb Ir Nb Ir Nb Ir Nb Ir Nb Ir Nb Ir Nb Ir W W W W W W W W W W W W W W W W W W W W W W W W W W W W W W W W W W W W W W W W W W W W W W W W W W W W W W W W W W W W W W W W", "substrate_atoms": 60, "positions_from_the_learned_potential_A": [[-11.41, 0.37, 6.78], [-9.98, 2.77, 6.97], [-11.41, 2.82, 9.22], [-9.99, 0.45, 9.0], [-11.41, 4.51, 11.44], [-9.99, 2.11, 11.44], [-11.41, 1.4, 13.74], [-9.99, 3.8, 13.74], [-11.42, 3.11, 16.09], [-10.01, 0.7, 15.94], [-11.46, 0.25, 18.27], [-10.03, 2.47, 18.24], [-8.56, 0.37, 6.78], [-7.13, 2.77, 6.97], [-8.56, 2.82, 9.22], [-7.13, 0.45, 9.0], [-8.56, 4.51, 11.44], [-7.13, 2.11, 11.44], [-8.56, 1.4, 13.74], [-7.13, 3.8, 13.74], [-8.56, 3.08, 16.03], [-7.08, 0.77, 16.03], [-8.57, 4.77, 18.1], [-7.11, 2.45, 18.48], [-5.71, 0.37, 6.78], [-4.27, 2.77, 6.97], [-5.71, 2.82, 9.22], [-4.28, 0.45, 9.0], [-5.71, 4.51, 11.44], [-4.28, 2.11, 11.44], [-5.71, 1.4, 13.74], [-4.28, 3.8, 13.74], [-5.76, 3.24, 16.17], [-4.33, 0.8, 16.0], [-5.82, 0.13, 19.1], [-4.34, 2.71, 18.35], [-2.85, 0.37, 6.78], [-1.42, 2.77, 6.97], [-2.85, 2.82, 9.22], [-1.43, 0.45, 9.0], [-2.85, 4.51, 11.44], [-1.43, 2.11, 11.44], [-2.85, 1.4, 13.74], [-1.43, 3.8, 13.74], [-2.87, 3.16, 16.0], [-1.38, 0.73, 16.04], [-2.93, 0.54, 18.14], [-1.39, 3.12, 18.31], [-14.26, 0.37, 6.78], [-12.83, 2.77, 6.97], [-0.0, 2.82, 9.22], [-12.84, 0.45, 9.0], [0.0, 4.51, 11.44], [-12.84, 2.11, 11.44], [0.0, 1.4, 13.74], [-12.84, 3.8, 13.74], [-14.19, 3.14, 16.11], [-12.87, 0.71, 16.01], [-14.1, 0.74, 18.42], [-12.98, 3.06, 19.34], [-6.03, 0.27, 33.54], [-6.04, 2.66, 33.54], [-3.29, 1.46, 32.86], [-1.65, 3.87, 32.86], [-4.22, 3.86, 32.03], [-7.86, 1.47, 32.03], [-5.11, 1.47, 31.03], [-6.97, 3.87, 31.03], [-2.47, 0.27, 30.15], [-2.48, 2.67, 30.15], [-6.94, 1.47, 29.26], [-5.15, 3.87, 29.26], [-7.82, 3.87, 28.35], [-4.26, 1.47, 28.34], [-1.59, 1.47, 27.44], [-3.36, 3.87, 27.44], [-6.04, 0.27, 26.53], [-6.04, 2.67, 26.53], [-3.36, 1.47, 25.62], [-1.59, 3.87, 25.62], [-4.26, 3.87, 24.74], [-7.82, 1.46, 24.72], [-5.14, 1.48, 23.82], [-6.96, 3.85, 23.81], [-2.47, 0.3, 22.95], [-2.47, 2.7, 22.92], [-6.9, 1.41, 22.02], [-5.14, 3.9, 22.08], [-7.62, 3.75, 20.94], [-4.38, 1.52, 20.97], [-1.78, 1.53, 20.37], [-3.22, 3.93, 20.41], [-13.16, 0.27, 33.54], [-13.18, 2.66, 33.54], [-10.43, 1.46, 32.86], [-8.79, 3.87, 32.86], [-11.35, 3.86, 32.03], [-0.73, 1.47, 32.03], [-12.24, 1.47, 31.03], [-14.1, 3.87, 31.03], [-9.61, 0.27, 30.15], [-9.61, 2.67, 30.15], [-14.07, 1.47, 29.26], [-12.28, 3.87, 29.26], [-0.69, 3.87, 28.35], [-11.39, 1.47, 28.34], [-8.72, 1.47, 27.44], [-10.49, 3.87, 27.44], [-13.17, 0.27, 26.53], [-13.18, 2.67, 26.53], [-10.49, 1.47, 25.62], [-8.72, 3.87, 25.62], [-11.39, 3.86, 24.72], [-0.68, 1.48, 24.73], [-12.26, 1.47, 23.77], [-14.08, 3.89, 23.79], [-9.59, 0.23, 22.92], [-9.58, 2.63, 22.89], [-14.08, 1.51, 22.02], [-12.27, 3.88, 22.05], [-0.57, 3.96, 20.94], [-11.55, 1.42, 20.92], [-8.89, 1.32, 20.35], [-10.26, 3.79, 20.45]], "relaxed_positions_A": [[-11.41, 0.37, 6.78], [-9.98, 2.77, 6.97], [-11.41, 2.82, 9.22], [-9.99, 0.45, 9.0], [-11.41, 4.51, 11.44], [-9.99, 2.11, 11.44], [-11.41, 1.4, 13.74], [-9.99, 3.8, 13.74], [-11.4, 3.05, 16.11], [-10.0, 0.65, 15.97], [-11.46, 0.24, 18.27], [-9.99, 2.42, 18.26], [-8.56, 0.37, 6.78], [-7.13, 2.77, 6.97], [-8.56, 2.82, 9.22], [-7.13, 0.45, 9.0], [-8.56, 4.51, 11.44], [-7.13, 2.11, 11.44], [-8.56, 1.4, 13.74], [-7.13, 3.8, 13.74], [-8.55, 3.04, 16.01], [-7.09, 0.71, 16.04], [-8.54, 4.74, 18.11], [-7.1, 2.4, 18.49], [-5.71, 0.37, 6.78], [-4.27, 2.77, 6.97], [-5.71, 2.82, 9.22], [-4.28, 0.45, 9.0], [-5.71, 4.51, 11.44], [-4.28, 2.11, 11.44], [-5.71, 1.4, 13.74], [-4.28, 3.8, 13.74], [-5.76, 3.18, 16.15], [-4.34, 0.71, 16.02], [-5.8, 0.08, 19.08], [-4.33, 2.59, 18.36], [-2.85, 0.37, 6.78], [-1.42, 2.77, 6.97], [-2.85, 2.82, 9.22], [-1.43, 0.45, 9.0], [-2.85, 4.51, 11.44], [-1.43, 2.11, 11.44], [-2.85, 1.4, 13.74], [-1.43, 3.8, 13.74], [-2.86, 3.07, 16.0], [-1.37, 0.65, 16.03], [-2.9, 0.44, 18.11], [-1.35, 3.03, 18.32], [-14.26, 0.37, 6.78], [-12.83, 2.77, 6.97], [-0.0, 2.82, 9.22], [-12.84, 0.45, 9.0], [0.0, 4.51, 11.44], [-12.84, 2.11, 11.44], [0.0, 1.4, 13.74], [-12.84, 3.8, 13.74], [-14.19, 3.09, 16.08], [-12.84, 0.66, 16.02], [-14.13, 0.66, 18.44], [-12.93, 2.98, 19.32], [-6.02, 0.24, 33.57], [-6.03, 2.64, 33.57], [-3.28, 1.44, 32.89], [-1.64, 3.84, 32.89], [-4.21, 3.84, 32.05], [-7.85, 1.44, 32.05], [-5.1, 1.44, 31.06], [-6.96, 3.84, 31.06], [-2.46, 0.24, 30.17], [-2.47, 2.64, 30.17], [-6.93, 1.44, 29.29], [-5.14, 3.84, 29.28], [-7.81, 3.84, 28.37], [-4.25, 1.44, 28.37], [-1.58, 1.45, 27.47], [-3.35, 3.84, 27.47], [-6.03, 0.24, 26.56], [-6.03, 2.64, 26.56], [-3.35, 1.44, 25.65], [-1.58, 3.84, 25.65], [-4.25, 3.84, 24.75], [-7.81, 1.43, 24.74], [-5.12, 1.45, 23.82], [-6.95, 3.82, 23.81], [-2.47, 0.26, 22.96], [-2.47, 2.67, 22.95], [-6.91, 1.39, 22.07], [-5.14, 3.87, 22.1], [-7.61, 3.74, 20.94], [-4.36, 1.48, 20.99], [-1.83, 1.48, 20.38], [-3.22, 3.88, 20.39], [-13.15, 0.24, 33.57], [-13.17, 2.64, 33.57], [-10.42, 1.44, 32.89], [-8.78, 3.84, 32.89], [-11.34, 3.84, 32.05], [-0.72, 1.44, 32.05], [-12.23, 1.44, 31.06], [-14.09, 3.84, 31.06], [-9.6, 0.24, 30.17], [-9.6, 2.64, 30.17], [-14.06, 1.44, 29.29], [-12.27, 3.84, 29.28], [-0.68, 3.84, 28.37], [-11.38, 1.44, 28.37], [-8.71, 1.45, 27.47], [-10.48, 3.84, 27.47], [-13.16, 0.24, 26.56], [-13.17, 2.64, 26.56], [-10.48, 1.44, 25.65], [-8.71, 3.84, 25.65], [-11.39, 3.84, 24.73], [-0.67, 1.45, 24.73], [-12.26, 1.44, 23.77], [-14.08, 3.86, 23.78], [-9.59, 0.21, 22.95], [-9.58, 2.61, 22.93], [-14.08, 1.48, 22.0], [-12.27, 3.85, 22.03], [-0.58, 3.89, 20.93], [-11.5, 1.43, 20.94], [-8.86, 1.32, 20.4], [-10.25, 3.79, 20.44]], "largest_force_eV_per_A": 0.02}, "run_times": ["structure search with the learned potential PET-MAD and D3 (124 atoms): 267 s on 16 vCPUs (AMD EPYC).", "r²SCAN+rVV10 relaxation of a slab in our DFT code, 5 runs (60 to 124 atoms): 105 to 1,007 s each on 16 vCPUs (AMD EPYC, Intel Xeon).", "r²SCAN+rVV10 single point of a slab in our DFT code, 5 runs (60 to 124 atoms): 23 to 413 s each on 16 vCPUs (AMD EPYC)."]}